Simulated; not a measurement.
{"compound": "Be4(NO3)6O", "formula": "Be4N6O19", "g_per_mol": 424.1, "ligands_with_charges_guessed_from_their_bond_lengths": {"NO3": "O=[N+]([O-])[O-], bound by 2 O to 2 metal atoms", "O": "[O-2], bound by 1 O to 4 metal atoms"}, "crystal": "The start is a measured structure (at 293 K, Haley et al., 1997, doi:10.1107/S010827019700303X; COD 2006315). As it's used here, it's in Pa-3 and is made of molecules, with 8 Be4N6O19 in a primitive cell.", "method": "Plane-wave PAW DFT in VASP 6.6.1, at 520 eV, without spin–orbit coupling. rev-vdW-DF2 relaxed the crystal, with its cell and in its starting symmetry unless a mode at Γ proved clearly unstable, and the free molecule. r²SCAN-D4, r²SCAN+rVV10 and, in all but the dearest crystals, PBE0-D4 are single points on those structures. The compound is taken to stay this crystal and to evaporate whole: melting, other crystal forms, the loss of a ligand and decomposition weren't calculated, so a value doesn't show that it can be sublimed. Each molecule is in a cube that keeps it over 9 Å from its images, with a dipole correction. The crystal's k-mesh is 2×2×2 for its energies, in a primitive cell of 13.9×13.9×13.9 Å, and repeats over at least 10.5 Å for its relaxation. This crystal has no PBE0-D4, as it would probably have taken over 10 hours on the one machine of 32 CPUs that a run has. No larger or smaller molecule was tried in the vapour. Every method shares rev-vdW-DF2's harmonic vibrations. The crystal has no thermal expansion or disorder, which overstates the entropy of sublimation and the pressure. The gas is ideal, with one conformer and any mirror image. Above its melting point the real pressure is the liquid's, which is lower. The vibrations come from finite differences, of 0.007 Å in the gas and 0.007 Å in the crystal, in a cell of 232 atoms at one k-point, with Phonopy and no dipole–dipole correction. Imaginary modes count as real, and none as under 8 cm⁻¹.", "known_errors": ["In a check against measurements, rev-vdW-DF2 met our marks for enthalpies and temperatures, but missed our mark for changes between like compounds. They're mostly halides, carbonyls, cyclopentadienyls and β-diketonates, with no amide or alkoxide. Some vibrations, single points and gases' shapes were redone after its first scores.", "On 69 measured crystals the enthalpy's mean error was 13% in rev-vdW-DF2, 13% in r²SCAN-D4, 19% in r²SCAN+rVV10 and 11% in PBE0-D4, with biases of +8%, +3%, +17% and +3%. Part of that is the measurements', as two of one compound differ by 13% on average, in the 39 that have several. In rev-vdW-DF2 the change between 92 like pairs was off by 14 kJ/mol (81% of its mean size), with the right sign in 40 of the 53 changes of 10 kJ/mol or more.", "On 29, the kelvins at which a measured pressure is reached were off by 8%, 12%, 8% and 12%, in that order of methods, and the pressures by a mean 1.0, 1.6, 1.0 and 1.7 powers of ten. For the 16 metal-organics, hypothetical packings included, log10 of the calculated pressure over the measured one averaged +1.2, +1.9, +0.1 and +2.4, and 9 M(acac)3's entropies of sublimation were 12 to 20% too high, which r²SCAN+rVV10's high enthalpies offset.", "Hypothetical packings were off by 24% in 25 enthalpies and 15% in 6 temperatures, in rev-vdW-DF2. The worst temperature, ZrBr4's, was off by -44%.", "A second DFT program, our DFT code, repeated 44 early crystals' static energies on the same structures. It differed by a mean 1.5% in r²SCAN+rVV10, but was always lower in rev-vdW-DF2: by 4 to 7% for compounds with carbon, and by up to 18% for halides.", "In small crystals, 680 eV (six tested) or finer grids (five) moved the static energies by 0.6% at most. Another 3 Å on the least vacuum and the mesh's least repeat (eleven) moved them by up to 0.3%, or 2% in SbI3. A larger cell for the vibrations moved six crystals' entropies by up to 1.6%, and their lowest optical modes by up to 7%, but in 39 whose first cell had forces of over 0.04 eV/Å it moved the entropy by up to 6%, and in 17 of those a low mode by 10 to 58%. ", "For a random 30 early molecules of over 35 atoms, a longer search of the gas's shapes, from another seed, gained at most 0.6 kJ/mol (0.3% of the static energy). "], "spin": {"net_unpaired_electrons": "0", "about": "No other spin of the crystal's own molecule was calculated."}, "sublimation": [{"change": "Be4(NO3)6O, crystal → Be4(NO3)6O, gas", "static_energy_kJ_per_mol": {"rev-vdW-DF2": 124.2, "r²SCAN-D4": 125.2, "r²SCAN+rVV10": 149.1, "range": "24.9 kJ/mol, 19% of their mean size"}, "enthalpy_at_298_K_kJ_per_mol": {"rev-vdW-DF2": 119.3, "r²SCAN-D4": 120.3, "r²SCAN+rVV10": 144.2, "range": "24.9 kJ/mol, 19% of their mean size"}, "entropy_at_298_K_and_1_bar_J_per_mol_K": 241, "zero_point_change_kJ_per_mol": -4.2}], "vapour_pressure_over_the_crystal": {"°C": [25, 75, 125, 175], "log10_Pa": {"r²SCAN-D4": [-3.5, -0.5, 1.8, 3.5], "r²SCAN+rVV10": [-7.7, -4.1, -1.4, 0.7]}, "K_at_which_it_is_133_Pa_(1_Torr)": {"rev-vdW-DF2": 404, "r²SCAN-D4": 407, "r²SCAN+rVV10": 490, "range": "86 K, 20% of their mean size"}}, "parts_of_the_first_static_energy_kJ_per_mol": {"parting_the_rigid_molecules_in_rev-vdW-DF2": 131.6, "their_relaxing_in_the_gas_in_rev-vdW-DF2": -7.4, "the_D4_term_of_r²SCAN-D4": 69.8}, "in_rev-vdW-DF2": {"mean_bonds_Å": {"measured": {"Be–O": 1.624}, "relaxed_crystal": {"Be–O": 1.64}, "gas": {"Be–O": 1.637}}, "crystal": {"density_g_per_cm3": 2.084, "short_contacts_between_molecules_Å": {"O···N": 2.92, "O···O": 2.89, "N···N": 3.67, "O···Be": 3.44}, "lowest_optical_modes_at_Γ_cm-1": "32 33 33 33 36 36 43 43 43 47 47 47", "space_group": "Pa-3", "hall_symbol": "-P 2ac 2ab 3", "cell_Å_and_degrees": [13.931, 13.931, 13.931, 90.0, 90.0, 90.0], "fractional_sites": "O 0.0710 0.0485 0.3703; O 0.1660 0.4969 0.4591; O 0.1118 0.1515 0.2592; O 0.1796 0.1563 0.4043; O 0.1741 0.3446 0.4228; O 0.3321 0.2481 0.4540; O 0.2688 0.2688 0.2688; N 0.1192 0.1161 0.3455; N 0.1948 0.4341 0.4068; Be 0.2011 0.2011 0.2011; Be 0.2389 0.2553 0.3816"}, "gas": {"Be4(NO3)6O": {"search": "The learned potential OrbMol-v2 relaxed 8 shaken starts, with any groups turned, and no other isomer tried. DFT relaxed the shape that it has in the crystal's start, and the potential's lowest. They ended within 0.3 kJ/mol.", "ligand_atoms_at_bonding_distance": "Be has 4 O (×4)", "dipole_D": 0.02, "symmetry_within_0.3_Å": {"symmetry_number": 12, "is_chiral": true}, "lowest_modes_cm-1": "34 34 34 49 49 49 87 87 87 128 128 135", "structure_Å": "O -2.887 2.108 2.490; O -0.448 3.037 -3.091; O 3.232 2.304 1.796; O -3.232 -2.304 -1.796; O 0.448 -3.037 3.091; O 2.887 -2.108 -2.490; O -2.028 1.733 0.513; O -1.253 0.663 2.317; O -1.285 1.351 -1.975; O 1.177 1.557 1.889; O -2.573 -0.537 -0.686; O 0.786 -0.987 2.405; O 0.776 2.100 -1.538; O 2.495 1.062 0.152; O -1.100 -2.081 -1.355; O -0.277 -2.465 1.107; O 1.811 -0.265 -2.007; O 1.469 -2.131 -0.823; O 0.000 0.000 0.000; N -2.088 1.525 1.801; N -0.324 2.196 -2.235; N 2.337 1.666 1.299; N -2.337 -1.666 -1.299; N 0.324 -2.196 2.235; N 2.088 -1.525 -1.801; Be -1.415 0.612 -0.516; Be 0.171 0.296 1.589; Be 1.222 0.696 -0.815; Be 0.022 -1.605 -0.257"}}}, "run_times": ["r²SCAN single point on a molecule, to choose its spin, in VASP (29 atoms): 85 s on 16 vCPUs (Intel Xeon).", "rev-vdW-DF2 relaxation of a crystal and its cell in VASP (232 atoms): 2,604 s on 32 vCPUs (AMD EPYC).", "rev-vdW-DF2 force constants of a crystal by finite differences in VASP, 5 runs (232 atoms): 2,000 to 4,921 s each on 32 vCPUs (AMD EPYC, Intel Xeon).", "phonons and free energies from the force constants, in Phonopy (232 atoms): 13 s on 4 vCPUs (Intel Xeon).", "single points on a crystal, up to r²SCAN+rVV10, in VASP (232 atoms): 3,562 s on 32 vCPUs (Intel Xeon).", "rev-vdW-DF2 single point on a molecule in its crystal's shape, in VASP (29 atoms): 119 s on 16 vCPUs (AMD EPYC).", "a search of a molecule's shapes, with the learned potential OrbMol-v2 (29 atoms): 29 s on 8 vCPUs (AMD EPYC).", "rev-vdW-DF2 relaxation of a molecule in VASP, 2 runs (29 atoms): 660 to 1,623 s each on 16 vCPUs (AMD EPYC, Intel Xeon).", "rev-vdW-DF2 force constants of a molecule by finite differences in VASP (29 atoms): 1,911 s on 16 vCPUs (Intel Xeon).", "single points on a molecule, up to r²SCAN+rVV10, in VASP (29 atoms): 363 s on 16 vCPUs (AMD EPYC).", "single points on a molecule, up to PBE0, in VASP (29 atoms): 520 s on 16 vCPUs (AMD EPYC)."]}